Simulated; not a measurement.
{"material": "amorphous Ge₂₇As₁₈Te₅₅", "family": "selector and phase-change alloys", "design": {"base": "Te", "second": "Ge", "second_percent": 27, "third": "As", "third_percent": 18, "fourth": null, "fourth_percent": 0}, "nominal_atomic_percent": {"As": 18.0, "Ge": 27.0, "Te": 55.0}, "method": "A learned potential (a NEP) cooled 6 melts of about 100 atoms (starting temperature 1200 K) at 0.7 K/ps, under 0.3 GPa, and another, PET-MAD, annealed them. r²SCAN+rVV10 then relaxed each glass's atoms and volume at 0 K. The melts were cooled under a load, which was chosen to bring six trial glasses near their measured densities. So fast a quench leaves more disorder than a real glass has, and the composition may really crystallise or unmix. VASP then calculated the cells in r²SCAN+rVV10 at one k-point, without spin. A cell counts as relaxed if no force is over 0.15 eV/Å. A learned potential proposes how the ions follow a strain or a field, and directions in which it slides are pinned. That can leave one cell's modulus a fifth too high. The moduli are Voigt's averages, an upper bound. Neighbours are counted within 0.4 Å of the sum of their covalent radii but not across four-membered rings, and their means are over the atoms. The mean bond length averages each kind of bond's median. The formation energy is from the elements' crystals and molecules, whose runs had their own cutoff and k-meshes, with no correction. The electrons' responses are plain r²SCAN's. The spectrum is of independent electrons on a finer mesh, with the empty bands raised by HSE06's shift. Tauc's line is fitted where α is 100,000 to 400,000 per cm. The index is at 1550 nm, from that spectrum alone. The index leaves out the defects' absorption, below the Tauc gap or under 0.25 eV in r²SCAN. A nearly gapless cell's index can be a fifth from the others'.", "check_against_measurements": {"summary": "Against measurements on chalcogenide films and glasses, this method's mean error, and its root-mean-square error in a change, were: density 3% low and 4% (32 cases, and 1 with no value); Young's modulus 14% low and 20% (32 cases); index 7% high and 11% (18 cases); dielectric constant κ 4% high and 24% (8 cases, and 2 with no value); Tauc gap 22% low and 29% (27 cases). Over amorphous materials of all sorts, they were 1% high and 2% for 50 bond lengths, and 1% high and 13% for 53 coordination numbers. Between like materials the Tauc gap did no better than predicting no change. There were too few cases to judge dielectric constant κ. No formation energy or thermal conductivity was compared.", "properties": {"density": {"bar": "met", "least_change_taken_as_resolved": "10%"}, "Young's modulus": {"bar": "missed, with an error in a change of 20%, against a bar of 13% and 44% for predicting no change", "least_change_taken_as_resolved": "22%"}, "refractive index": {"bar": "missed, with an error in a change of 11%, against a bar of 3.5% and 22% for predicting no change", "least_change_taken_as_resolved": "13%"}, "mean bond length": {"bar": "missed, with an error in a change of 2.7% among films, against a bar of 2% and 22% for predicting no change", "least_change_taken_as_resolved": "4%"}, "mean coordination number": {"bar": "missed, with an error in a change of 13% (15% among films), against a bar of 10% and 69% for predicting no change", "least_change_taken_as_resolved": "17%"}}, "failed": {"Tauc gap, between like materials": "an error in a change of 29%, against a bar of 9% and 24% for predicting no change"}}, "remarks": ["Tauc's line is fitted to the cells' mean r²SCAN spectrum of independent electrons, raised by that much, where α is 100,000 to 400,000 cm⁻¹."], "density_g_per_cm3": {"mean": 5.289, "standard_error": 0.028, "cells": 6}, "youngs_modulus_gpa": {"mean": 21.527, "standard_error": 0.631, "cells": 6}, "refractive_index": {"mean": 4.289, "standard_error": 0.098, "cells": 4}, "static_dielectric_constant": {"mean": 23.375, "standard_error": 2.555, "cells": 3}, "tauc_gap_ev": {"mean": 0.608, "standard_error": 0.029, "cells": 4}, "mean_coordination": {"mean": 2.753, "standard_error": 0.008, "cells": 6}, "mean_bond_length_angstrom": {"mean": 2.633, "standard_error": 0.006, "cells": 6}, "formation_energy_ev_per_atom": {"mean": 0.072, "standard_error": 0.003, "cells": 6}, "reuss_lower_bound_on_youngs_modulus_gpa": 19.799, "neighbours": {"As": {"As": {"number": 0.852, "median_distance_angstrom": 2.496}, "Ge": {"number": 0.852, "median_distance_angstrom": 2.487}, "Te": {"number": 1.306, "median_distance_angstrom": 2.649}}, "Ge": {"As": {"number": 0.568, "median_distance_angstrom": 2.487}, "Ge": {"number": 0.198, "median_distance_angstrom": 2.49}, "Te": {"number": 2.907, "median_distance_angstrom": 2.648}}, "Te": {"As": {"number": 0.427, "median_distance_angstrom": 2.649}, "Ge": {"number": 1.427, "median_distance_angstrom": 2.648}, "Te": {"number": 0.364, "median_distance_angstrom": 2.848}}}, "spectrum": {"note": "Near and below the gap it includes the defect states that so fast a quench leaves.", "photon_energy_ev": [0.1, 0.6, 1.1, 1.6, 2.1, 2.6, 3.1, 3.6], "epsilon_2": [0.0, 0.26, 5.859, 11.691, 13.497, 13.861, 13.448, 13.128]}, "notes_on_the_results": {"remarks": ["Cell 2 gave no response to a field. Its Born charges missed their sum rule by over 0.1 e an atom, as a stalled run's can, and it is left out.", "HSE06's highest filled and lowest empty levels at Γ, which may be a defect's, lie 0.69, 0.69, 0.96, 0.88 eV apart in the cells. It puts the six levels on each side of the gap 0.33 eV further apart, on average, than r²SCAN does.", "The cells' own indices are 4.462, 4.421, 4.244, 4.026, and those cells' mean density is 5.276 g/cm³.", "These cells' mean spectrum absorbs at the index's wavelength (α is about 10,000 cm⁻¹), so that figure is the real part."]}, "run_times": ["melt and quench on a learned NEP in LAMMPS, and an anneal on PET-MAD-S 1.6, 6 runs (100 atoms): 991 to 1,114 s each on 4 vCPUs (AMD EPYC).", "r²SCAN+rVV10 relaxation in VASP, 6 runs (100 atoms): 728 to 2,196 s each on 16 vCPUs (AMD EPYC, Intel Xeon).", "r²SCAN response to a field in VASP, 4 runs (100 atoms): 2,799 to 6,384 s each on 16 vCPUs (AMD EPYC, Intel Xeon).", "r²SCAN+rVV10 force constants in VASP, 3 runs (100 atoms): 540 to 1,611 s each on 16 vCPUs (AMD EPYC).", "r²SCAN+rVV10 elastic constants in VASP, 6 runs (100 atoms): 863 to 1,674 s each on 16 vCPUs (AMD EPYC, Intel Xeon).", "HSE06 levels in VASP, 4 runs (100 atoms): 232 to 307 s each on 16 vCPUs (AMD EPYC).", "r²SCAN optical spectrum in VASP, 4 runs (100 atoms): 390 to 1,076 s each on 16 vCPUs (AMD EPYC, Intel Xeon)."]}